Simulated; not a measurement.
{"formula": "LaRh3", "space_group": "R-3m", "property": "surface energy and work function", "of": {"face": "(0 1 -1 2)", "termination": "3 Rh, with La at 0.26 Å beneath it as cut"}, "method": {"name": "r²SCAN on a slab", "program": "dft", "known_error": "In our r²SCAN tests, work functions were 0.2 eV too low on average and up to 0.7 (37 faces of 16 crystals), and five elements' mean surface energies within 21% of measurement; compounds' are untested."}, "notes": ["The surface stress is rough: in our test on one face of a metal, it went from 0.8 to 1.9 N/m with the mesh and the thickness.", "The cut breaks 28.1 La–Rh (3.07 to 3.42 Å), 20.1 Rh–Rh (2.62 to 3.07 Å) and 4.0 La–La (3.42 Å) bonds per nm², for the two new faces together.", "The slab is bare and stoichiometric. A learned potential (PET-OMat) chose its cut and starting positions, from which r²SCAN relaxed it. A reconstruction may have been missed, and no other thickness was tried."], "structure": {"cell": {"a": 5.318, "c": 26.576}, "sites": [["La", "3a", 0, 0, 0], ["La", "6c", 0, 0, 0.1382], ["Rh", "3b", 0, 0, 0.5], ["Rh", "6c", 0, 0, 0.3324], ["Rh", "18h", 0.1674, 0.8326, 0.2525]], "relaxed_in": "r²SCAN", "starting_structure": "a measured one from the Crystallography Open Database", "slab": {"atoms": 36, "thickness_A": 13.1, "surface_cell": {"a": 5.32, "b": 9.38, "gamma": 90.0}}}, "values": {"surface_energy_J_per_m2": 1.7, "work_function_eV": 3.72, "tensile_surface_stress_averaged_over_directions_N_per_m": 2.3, "outer_atoms_move_out_from_slab_middle_A": {"Rh": -0.22}}, "ground_state": {"method": "r²SCAN", "program": "dft", "energy_above_hull_meV_per_atom": 0, "magnetic_order": "none"}, "run_times": {"this_property": ["The learned potential PET-OMat, first guess at the structure, which DFT may not use (12 atoms): 10 s on 4 vCPUs (Intel Xeon).", "The learned potential PET-OMat, screening and relaxations of candidate slabs, 3 runs (at most 112 atoms): from 64 s (1 face) to 4.2 min (12 faces) on 16 vCPUs, summing to 6.5 min.", "r²SCAN relaxation in a fixed cell, 5 runs (cell with vacuum): from 43 s (24 atoms, 49 k-points, 4 steps) to 5.2 min (48 atoms, 28 k-points, 9 steps) on 16 vCPUs (Intel Xeon), summing to 12 min.", "r²SCAN single point, 10 runs: from 39 s (24 atoms, 121 k-points, cell with vacuum) to 3.4 min (72 atoms, 44 k-points, cell with vacuum) on 16 vCPUs (Intel Xeon), summing to 19 min.", "Together these used 9.9 vCPU-hours.", "These runs were for 5 cuts of its faces together."]}}